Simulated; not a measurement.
{"step": "C2* → 2 C*", "face": "Cu(111)", "about": "Part of a network of reactions for the thermal atomic layer deposition of Cu on itself. The slab was cut from the crystal at rev-vdW-DF2's lattice (a = 3.608 Å), and is 6.2 Å thick, with its lowest 50% of atoms held. In rev-vdW-DF2's tests of this slab with Cl, CO and an adatom, a finer k-mesh than the energies' moved an energy of adsorption by up to 0.02 eV (1.4%), a wider cell (where the site was the same) by 0.03 eV (2.2%), and more held layers by 0.04 eV (3.0%), where the percentages are of those energies' mean size.", "method": "Plane-wave PAW DFT in our DFT code. rev-vdW-DF2 made the structures and vibrations, from starts that learned potentials proposed, and r²SCAN+rVV10, optB88-vdW and RPBE are single points on those structures. optB88-vdW is close kin to rev-vdW-DF2, so their agreement shows little, and RPBE has no dispersion, so it binds large fragments too weakly. A star marks what is adsorbed. Each fragment is alone in its cell on a clean face, where a film that grows is crowded and rough. Energies are electronic, with no zero-point energy unless they say so. The slab is Cu64, with its lowest 32 atoms held, in a cell of 0.90 nm² by 20 Å, with a dipole correction. Its k-mesh is 2×2 shifted for structures and 4×4 shifted for energies, which are extrapolated from a Gaussian smearing of 0.2 eV. Each energy had a search for lower electronic states. rev-vdW-DF2's also tested for a magnet, and the other methods have spin only where it found one. Wavenumbers are with the slab held still, so by the reduced mass the stretch of a bond to one of its atoms is too low, by up to about half where that atom is much the lighter. Reactants and products are each at their lowest found, and apart, from runs that aren't among those timed here. Atoms count as bonded within 1.22 times the sum of their covalent radii plus 0.1 Å, and hollows of different stacking aren't told apart.", "search": "The learned potential PET-MAD began 18 scans and 40 guesses with the bonds half made, and refined the lowest, which it also tried at 24 other places. Another learned potential climbed from 32 copies of the lowest tops. DFT tried 2 of the lowest paths, and a lower one may exist. Moves between sites and conformers are taken to be faster than the step. One calculator jumped between all these structures, which is the likely cause of any warning on its trajectory's energy.", "known_errors": ["Against 15 barriers of small molecules on Ru, Rh, Ir and NiAl, derived from measurements (three are those of functionals that match molecular beams, one of them RPBE), the mean absolute error was 0.41 eV (46% of the mean size) in rev-vdW-DF2, 0.50 (55%) in r²SCAN+rVV10, 0.35 (39%) in optB88-vdW and 0.16 (18%) in RPBE. On average rev-vdW-DF2 put the 7 from the gas 0.56 eV (77%) too low, the 5 splittings on the surface 0.29 eV (31%) too low and the 3 recombinations 0.28 eV (22%) too high. In rev-vdW-DF2, 29 differences between them of over 0.2 eV (0.87 on average) were 58% off, and 86% had the right sign. So rev-vdW-DF2 missed our pass mark (0.2 eV and 25%, with differences under 50% off and 85% right in sign). RPBE met it. Trends between faces are barely tested. No measured case had a halogen, a precursor or a large ligand, or was on Mo or a silicide.", "No measured case had B, Si, P, a bare cluster or a C–C scission, and the error in an energy of formation grows with each atom.", "A random 162 steps were searched again on PET-MAD alone, about three times as hard and from another seed. In rev-vdW-DF2 its top was over 0.1 eV lower (about 14% of a typical barrier) in 24, and that much higher in 11. Only 10 of the lower ones were converged saddles that lead to the products, and those were at most 0.5 eV lower.", "As a test of the program alone, VASP made r²SCAN+rVV10 single points on the same structures for 1099 steps of smaller fragments without spin. Its barriers differed from our DFT code's by a mean 0.004 eV (0.6% of their mean size), and by at most 0.03."], "outcome": "On the lowest proposed path DFT couldn't converge this step's saddle, so the barrier is only an estimate, which may be too high or too low. The top is no stationary point: DFT relaxed it with its reacting coordinates held where PET-MAD's path was highest, and with springs on any other bond within the adsorbate that was about to part. ", "reaction_energy_eV": {"rev-vdW-DF2": 3.13, "r²SCAN+rVV10": 3.19, "optB88-vdW": 3.19, "RPBE": 3.19, "range": "0.06 eV, 2% of their mean size (0.06 eV without RPBE)", "signs": "agree"}, "in_rev-vdW-DF2": {"apart": {"C2*": "C to 3 Cu (×2)", "C*": "C to 3 Cu"}, "at_the_top": {"bonds_to_the_slab_Å": {"C1–Cu(s)": [1.91, 1.94, 1.95, 1.99, 2.02, 2.18], "C2–Cu(s)": [1.92, 1.94, 1.95, 2.0, 2.02, 2.17]}, "bader_charge_e": -1.58, "bader_charges_e": {"C1": -0.79, "C2": -0.79}, "work_function_eV": {"clean": 5.02, "with_it": 5.02}, "d_band_centre_of_the_bonded_atoms_when_clean_eV": -2.61, "largest_move_of_a_slab_atom_Å": 0.75, "wavenumbers_cm-1": "78 371 481 499 523 532", "structure_Å": "C1 0.00 0.00 -0.65; C2 1.03 1.78 -0.66; Cu(s) 1.12 -0.95 -2.04; Cu(s) -0.24 1.32 -2.13; Cu(s) -1.44 -0.92 -2.01; Cu(s) 1.39 0.39 0.66; Cu(s) -0.14 -1.76 0.16; Cu(s) -1.62 0.61 0.16; Cu(s) 2.41 1.28 -2.04; Cu(s) 1.10 3.48 -2.01; Cu(s) -0.31 2.87 0.16; Cu(s) 2.48 2.78 0.17"}}, "notes": ["In rev-vdW-DF2, r²SCAN+rVV10, optB88-vdW, RPBE the top lies below the reactants or the products, so the barrier is only the rise to the higher of those."], "notes_on_the_results": {"doubts": ["The minimum just after the top lies 0.44 eV below the products apart, so the way back from there is that much higher."]}, "run_times": ["a search for a fragment's poses with the learned potential PET-MAD (66 atoms): 96 s on 16 vCPUs (Intel Xeon).", "a search for a step's saddles with the learned potential PET-MAD (66 atoms): 882 s on 16 vCPUs (Intel Xeon).", "rev-vdW-DF2 search for a saddle and its ends in our DFT code, with the learned potential PET-MAD choosing the steps, 2 runs (66 atoms): 1,367 to 4,759 s each on 16 vCPUs (Intel Xeon).", "rev-vdW-DF2 relaxation of a slab in our DFT code (64 atoms): 33 s on 16 vCPUs (AMD EPYC).", "rev-vdW-DF2 single point on a slab in our DFT code, with a search for lower electronic states, 3 runs (64 to 66 atoms): 17 to 555 s each on 16 vCPUs (AMD EPYC, Intel Xeon).", "r²SCAN+rVV10 single point on a slab in our DFT code, with a search for lower electronic states, 2 runs (64 to 66 atoms): 232 to 234 s each on 16 vCPUs (Intel Xeon).", "optB88-vdW single point on a slab in our DFT code, with a search for lower electronic states, 2 runs (64 to 66 atoms): 35 to 139 s each on 16 vCPUs (AMD EPYC, Intel Xeon).", "RPBE single point on a slab in our DFT code, with a search for lower electronic states, 2 runs (64 to 66 atoms): 31 to 57 s each on 16 vCPUs (AMD EPYC).", "searches for saddles and their ends with a learned potential, and not DFT (66 atoms): 13 s on one shared H100.", "rev-vdW-DF2 force constants of an adsorbate by finite differences in our DFT code (66 atoms): 98 s on 16 vCPUs (AMD EPYC)."]}